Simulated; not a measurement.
{"formula": "NaSbPo2", "space_group": "C2/c", "property": "relaxed structure and formation energy", "method": {"name": "r²SCAN+rVV10", "program": "our DFT code", "known_error": "On compounds with a large volume per atom in our tests, it missed measured formation enthalpies by 0.06 eV per atom and volumes by 1.7% on average."}, "notes": ["A learned potential took the relaxation's first steps, and DFT finished it. No distortion of lower symmetry was looked for, except any that an order of spins or orbitals brings, so the crystal may be unstable against one.", "The values with spin–orbit coupling rest on a further run, with no atom moved. All the others leave it out. In our tests on six compounds, our DFT code and VASP differed by 0.01 eV per atom on average in the coupling's effect on the formation energy.", "The hull is built from a list of measured and predicted phases of these elements, in the same method. Most of those were relaxed by a learned potential and then loosely by DFT, which in a few left the potential's cell as it was.", "Without spin–orbit coupling, which lowers free atoms of Tl, Pb, Bi and Po, the cohesive energy is too high.", "The density takes Po's mass number as 209.", "Nearly all the compounds of Po from which the hull is built are copies of like elements' compounds, so a missing competing phase is likelier than usual.", "Polonium has no stable isotope, so this crystal is radioactive."], "caution": "Some of these results are doubtful; see the notes after them.", "structure": {"cell": {"a": 8.842, "b": 9.338, "c": 7.907, "beta": 123.39}, "sites": [["Na", "4e", 0, 0.1508, 0.25], ["Sb", "4e", 0, 0.5948, 0.25], ["Po", "8f", 0.2485, 0.3956, 0.2338]], "relaxed_in": "r²SCAN+rVV10", "before_relaxation": {"source": "a guess, made by putting other elements into another crystal's structure, with its cell estimated from like compounds, by learned potentials and a fit to DFT's volumes", "space_group": "C2/c", "cell": {"a": 9.096, "b": 9.398, "c": 7.908, "beta": 123.13}, "sites": [["Na", "4e", 0, 0.1441, 0.25], ["Sb", "4e", 0, 0.6066, 0.25], ["Po", "8f", 0.2361, 0.4007, 0.2355]]}}, "values": {"formation_energy_eV_per_atom": -0.374, "energy_above_hull_meV_per_atom": 7, "cohesive_energy_eV_per_atom": 2.58, "band_gap_eV": 0.0, "states_at_fermi_level_per_eV_per_atom": 0.015, "unenhanced_sommerfeld_coefficient_mJ_per_K2_per_mol_of_atoms": 0.04, "density_g_per_cm3": 6.86, "volume_Å3_per_atom": 34.07, "magnetic_order": "none", "formation_energy_with_spin_orbit_eV_per_atom": -0.325, "band_gap_with_spin_orbit_eV": 0.0, "states_at_fermi_level_with_spin_orbit_per_eV_per_atom": 0.04, "dimensions_of_bonding": 3, "is_polar": false, "nearest_neighbours_Å": {"Sb–Po": 2.93, "Na–Po": 3.21}, "neighbours": {"Na": "6 Po (2 at 3.21, 2 at 3.22 and 2 at 3.44 Å) [octahedron, angles 83 to 97°]", "Sb": "6 Po (2 at 2.93, 2 at 3.20 and 2 at 3.54 Å) [octahedron, uneven bonds, angles 75 to 101°]", "Po": "3 Sb (1 at 2.93, 1 at 3.20 and 1 at 3.54 Å) and 3 Na (1 at 3.21, 1 at 3.22 and 1 at 3.44 Å)"}, "lowest_mixture_of_other_formulas": [{"formula": "NaPo3", "space_group": "Im-3m", "share_of_atoms": 0.6, "formation_energy_eV_per_atom": -0.4, "structure_is_by_analogy": true}, {"formula": "Sb", "share_of_atoms": 0.25}, {"formula": "Na2Po", "space_group": "Fm-3m", "share_of_atoms": 0.15, "formation_energy_eV_per_atom": -0.943, "structure_is_by_analogy": true}], "energy_above_that_mixture_meV_per_atom": 7}, "notes_on_the_results": {"notes": ["The states at the Fermi level are averaged over about 0.1 eV. The mesh of k-points doesn't resolve so few, so they and the Sommerfeld coefficient are only rough.", "The formation energy is relative to bcc Na, rhombohedral Sb and simple cubic Po.", "Another structure of this formula, one built by analogy with a form of NaSbTe₂, in space group R-3m, lies 2 meV per atom above the crystal, which counts as a tie, and has nearly the same volume.", "The relaxed crystal is itself among the listed phases, one built by analogy with a form of NaSbS₂.", "No moments survive from a start with parallel spins.", "Any gap is under 0.05 eV, as the valence and conduction bands touch or nearly do.", "With spin–orbit coupling it has no gap, as the valence and conduction bands touch. Without it there is none, as they touch.", "Its bands, in r²SCAN+rVV10, touch or overlap only slightly, and that functional can close a real gap."]}, "run_times": {"relaxation_and_ground_state": ["The learned potential PET-MAD, first guess at the structure, which DFT may not use (8 atoms): 14 s on 4 vCPUs (Intel Xeon).", "Our DFT code, r²SCAN+rVV10 single point, 2 runs (8 atoms): 33 s (147 k-points) and 45 s (32 k-points, spin-polarised) on 4 vCPUs (Intel Xeon).", "Our DFT code, r²SCAN+rVV10 relaxation (8 atoms, 75 k-points, 12 steps): 71 s on 16 vCPUs (Intel Xeon).", "Our DFT code, r²SCAN+rVV10 single point with band energies, 3 runs (8 atoms, 100 k-points): from 7 s (bands at 60 k-points) to 21 s (bands at 131 k-points) on 16 vCPUs, summing to 43 s.", "Our DFT code, r²SCAN+rVV10 single point with band energies (8 atoms, 100 k-points, bands at 13 k-points): 46 s on 4 vCPUs (Intel Xeon).", "Our DFT code, r²SCAN+rVV10 single point with density of states (8 atoms, 75 k-points, 600-point k-mesh for the density of states): 8 s on 16 vCPUs (AMD EPYC).", "Our DFT code, r²SCAN+rVV10+SOC single point with density of states (8 atoms, 75 k-points, 600-point k-mesh for the density of states): 5.8 min on 16 vCPUs (Intel Xeon).", "Our DFT code, r²SCAN+rVV10+SOC single point with band energies, 2 runs (8 atoms, 75 k-points): 33 s (bands at 13 k-points) and 11 min (with a search for the band edges over many further k-points) on 16 vCPUs.", "Together these used 5.4 vCPU-hours."]}}